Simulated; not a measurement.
{"formula": "MnInZrSe3", "space_group": "Cmcm", "property": "magnetic moments under pressure", "method": {"name": "r²SCAN, from cells of slightly less and more volume with the shape and atoms relaxed, at 0 K", "program": "dft", "known_error": "In our tests of r²SCAN on three strongly magnetic metals, the net moment's fall with pressure was within 12% of the measured one in two of them, but three times too small in YFe₂, and in 29 crystals whose d ln m/d ln V was 1 or more, another meta-GGA found no magnetic order in half, and typically differed by a factor of two in the rest."}, "notes": ["The remaining notes are on the crystal's structure and ground state.", "Without a U, r²SCAN can turn an insulating sulfide or selenide with moments into a metal, as r²SCAN did GaV₄S₈ in our tests, though most such metals had no gap in HSE06 either.", "r²SCAN can give a metal moments that are too large, or that the real one lacks, and can choose the wrong order."], "caution": "The crystal's structure or ground state is in some doubt; see the notes after the results.", "values": {"log_moment_slope_with_log_volume": 0.11, "hydrostatic_bulk_modulus_GPa": 28.9}, "structure": {"cell": {"a": 3.897, "b": 14.374, "c": 10.391}, "sites": [["Mn", "4c", 0, 0.4501, 0.25], ["In", "4c", 0, 0.7435, 0.25], ["Zr", "4a", 0, 0, 0], ["Se", "4c", 0, 0.0623, 0.25], ["Se", "8f", 0, 0.3683, 0.0413]], "relaxed_in": "r²SCAN", "starting_structure": "a calculated one from the Alexandria database"}, "ground_state": {"method": "r²SCAN", "program": "dft", "energy_above_hull_meV_per_atom": 77, "magnetic_order": "antiferromagnetic", "kind_of_order_is_decided_in_this_method": false}, "notes_on_the_results": {"notes": ["With 2% less and more volume (steps of 0.02 in ln V), and the shape and atoms relaxed, in the same magnetic order, the pressure changes by +0.60 and −0.55 GPa, which is a bulk modulus of 28.9 GPa. Each 1% of volume changes a by 0.26%, b by 0.64% and c by 0.10%.", "The integral of the spin density's size, which is 0.84 μB per atom, changes by −0.23% when squeezed and by +0.23% when stretched, so d ln m/d ln V is 0.11.", "The remaining notes are on the crystal's structure and ground state.", "The magnetic order is undecided, since the lowest states are too close to rank with confidence."]}, "run_times": {"this_property": ["r²SCAN relaxation in a fixed cell, 6 runs (24 atoms, 168 k-points, spin-polarised): from 56 s (2 steps) to 85 s (4 steps) on 16 vCPUs (AMD EPYC), summing to 7.1 min."]}}